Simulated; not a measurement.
{"formula": "La2AuAl6Ge4", "space_group": "R-3m", "property": "relaxed structure and formation energy", "method": {"name": "r²SCAN", "program": "our DFT code", "known_error": "On alloys and other crystals with few anions or none in our tests, it missed measured formation enthalpies by 0.05 eV per atom and volumes by 1.5% on average. Its competing phases and elements may have used any of our builds. Put on one zero, their energies agreed within 0.13 meV per atom in nine of ten, but about one magnetic run in fifty ended in another state."}, "notes": ["A learned potential took the relaxation's first steps, and DFT finished it. No distortion of lower symmetry was looked for, except any that an order of spins or orbitals brings, so the crystal may be unstable against one.", "The values with spin–orbit coupling rest on a further run, with no atom moved. All the others leave it out. In our tests on six compounds, our DFT code and VASP differed by 0.01 eV per atom on average in the coupling's effect on the formation energy.", "The hull is built from a list of measured and predicted phases of these elements, in the same method. Most of those were relaxed by a learned potential and then loosely by DFT, which in a few left the potential's cell as it was.", "In our tests the cohesive energies of 22 transition metals missed by 0.4 eV per atom on average, and a compound carries its elements' errors in proportion.", "The states at the Fermi level are averaged over about 0.1 eV.", "A label such as Al1 counts that element's sites, in the structure's order.", "The formation energy is relative to double hcp La, fcc Au, fcc Al and diamond Ge.", "Our list of phases has no other structure of this formula, so none was compared."], "values": {"formation_energy_eV_per_atom": -0.548, "energy_above_hull_meV_per_atom": 0, "cohesive_energy_eV_per_atom": 4.27, "band_gap_eV": 0.0, "states_at_fermi_level_per_eV_per_atom": 0.25, "unenhanced_sommerfeld_coefficient_mJ_per_K2_per_mol_of_atoms": 0.59, "density_g_per_cm3": 5.52, "volume_Å3_per_atom": 21.44, "magnetic_order": "none", "formation_energy_with_spin_orbit_eV_per_atom": -0.56, "band_gap_with_spin_orbit_eV": 0.0, "states_at_fermi_level_with_spin_orbit_per_eV_per_atom": 0.25, "dimensions_of_bonding": 3, "is_polar": false, "nearest_neighbours_Å": {"Al–Ge": 2.55, "Au–Al": 2.58, "La–Ge": 3.1}, "neighbours": {"La": "6 Ge (3 at 3.10 and 3 at 3.14 Å) and 6 Al (3 at 3.60 and 3 at 3.67 Å)", "Au": "8 Al at 2.58 Å [cube]", "Al1": "1 Au at 2.58 Å, 3 Ge at 2.59 Å and 3 Al at 3.05 Å", "Al2": "4 Ge (3 at 2.55 and 1 at 2.57 Å), 3 Al at 3.10 Å and 3 La at 3.60 Å", "Al3": "3 Au at 2.58 Å, 1 Ge at 2.63 Å and 6 Al (3 at 2.90 and 3 at 3.05 Å)", "Ge1": "4 Al (3 at 2.55 and 1 at 2.57 Å) and 3 La at 3.14 Å", "Ge2": "4 Al (3 at 2.59 and 1 at 2.63 Å) and 3 La at 3.10 Å"}, "lowest_mixture_of_other_formulas": [{"formula": "LaAuAl4Ge2", "space_group": "R-3m", "share_of_atoms": 0.615, "formation_energy_eV_per_atom": -0.547, "structure_is_by_analogy": true}, {"formula": "LaAl2Ge2", "space_group": "P-3m1", "share_of_atoms": 0.385, "formation_energy_eV_per_atom": -0.549, "structure_is_from": "the Materials Project"}], "energy_above_that_mixture_meV_per_atom": 0}, "structure": {"cell": {"a": 4.259, "c": 53.244}, "sites": [["La", "6c", 0, 0, 0.4329], ["Au", "3a", 0, 0, 0], ["Al", "6c", 0, 0, 0.0485], ["Al", "6c", 0, 0, 0.1845], ["Al", "6c", 0, 0, 0.3188], ["Ge", "6c", 0, 0, 0.1362], ["Ge", "6c", 0, 0, 0.2693]], "relaxed_in": "r²SCAN", "before_relaxation": {"source": "a guess, made by putting other elements into another crystal's structure, and relaxing or resizing it with learned potentials", "space_group": "R-3m", "cell": {"a": 4.268, "c": 52.916}, "sites": [["La", "6c", 0, 0, 0.4332], ["Au", "3a", 0, 0, 0], ["Al", "6c", 0, 0, 0.0492], ["Al", "6c", 0, 0, 0.1851], ["Al", "6c", 0, 0, 0.3185], ["Ge", "6c", 0, 0, 0.1363], ["Ge", "6c", 0, 0, 0.2693]]}}, "notes_on_the_results": {"notes": ["The relaxed crystal is itself among the listed phases, one built by analogy with a form of Gd₂AuAl₆Si₄.", "No lower state came from starting with parallel or opposed spins."]}, "run_times": {"relaxation_and_ground_state": ["The learned potential PET-MAD, first guess at the structure, which DFT may not use (13 atoms): 13 s on 4 vCPUs (AMD EPYC).", "Our DFT code, r²SCAN single point, 6 runs (13 atoms): from 10 s (49 k-points, spin-polarised) to 26 s (128 k-points, spin-polarised, light settings) on 4 vCPUs, summing to 1.7 min.", "Our DFT code, r²SCAN single point, 4 runs (26 atoms, 64 k-points, spin-polarised, light settings): 12 to 21 s each on 16 vCPUs (AMD EPYC), summing to 69 s.", "Our DFT code, r²SCAN relaxation (13 atoms, 169 k-points, 5 steps): 12 s on 16 vCPUs (AMD EPYC).", "Our DFT code, r²SCAN single point with band energies (13 atoms, 196 k-points, bands at 111 k-points): 11 s on 16 vCPUs (AMD EPYC).", "Our DFT code, r²SCAN single point with density of states (13 atoms, 100 k-points, 800-point k-mesh for the density of states): 7 s on 16 vCPUs (AMD EPYC).", "Our DFT code, r²SCAN+SOC single point with density of states (13 atoms, 100 k-points, 800-point k-mesh for the density of states): 26 s on 16 vCPUs (AMD EPYC).", "Together these used 41 vCPU-minutes."]}}